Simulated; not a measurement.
{"formula": "C26H32N2O2", "space_group": "P1", "property": "relaxed structure and formation energy", "method": {"name": "r²SCAN+rVV10", "program": "dft", "known_error": "On molecular and organic crystals with hydrogen in our tests, none with a Hubbard U, it put 14 formation energies 0.1 eV per atom below their measured enthalpies, and made volumes 5% too small, on average. Its competing phases and elements may have used any of our builds. Put on one zero, their energies agreed within 0.13 meV per atom in nine of ten, but about one magnetic run in fifty ended in another state."}, "notes": ["The hull is built from a list of measured and predicted phases of these elements, in the same method. Most of those were relaxed by a learned potential and then loosely by DFT, which in a few left the potential's cell as it was.", "The formation energy leaves out zero-point energy, which matters with so much hydrogen.", "The cohesive energy is relative to free atoms, and not to free molecules.", "An organic compound can lie far above the hull and still keep, since its bonds change only over high barriers.", "The groups are judged by their atoms' distances, and leave out bonds to metals.", "A label such as C1 counts that element's sites, in the structure's order.", "The formation energy is relative to graphite, H₂ molecules, O₂ molecules and N₂ molecules.", "Our list of phases has no other structure of this formula, so none was compared.", "In a crystal of molecules, the gap in r²SCAN+rVV10 was typically 35 to 45% narrower than by G₀W₀ in our tests."], "caution": "Some of these results are doubtful; see the notes after them.", "values": {"formation_energy_eV_per_atom": -0.115, "energy_above_hull_meV_per_atom": 152, "cohesive_energy_eV_per_atom": 4.8, "band_gap_eV": 2.5, "gap_is_direct": true, "least_direct_gap_eV": 2.5, "density_g_per_cm3": 1.25, "volume_Å3_per_atom": 8.7, "magnetic_order": "none", "covalent_groups_of_non_metals_per_formula_unit": {"C26H32N2O2": 1}, "dimensions_of_bonding": 0, "is_polar": true, "nearest_neighbours_Å": {"C–H": 1.08, "C–N": 1.33, "C–O": 1.35, "C–C": 1.38}, "neighbours": {"C1 and C15": "1 O at 1.35 to 1.36 Å and 2 C at 1.39 to 1.41 Å", "C2, C3, C10 and C20": "3 H at 1.09 to 1.10 Å and 1 C at 1.52 Å", "C4, C13, C17, C21, C22 and C25": "1 H at 1.08 Å and 2 C at 1.38 to 1.40 Å (C–C–C 119 to 123°)", "C5 and C12": "1 H at 1.10 Å and 3 C at 1.51 to 1.53 Å", "C6, C11, C19 and C23": "1 H at 1.09 Å, 1 N at 1.33 to 1.34 Å and 1 C at 1.38 to 1.39 Å (N–C–C 124°)", "C7 and C14": "2 H at 1.09 to 1.10 Å (107° apart) and 2 C at 1.52 to 1.53 Å (C–C–C 112 to 113°)", "C8 and C9": "2 H at 1.09 to 1.10 Å (108° apart), 1 O at 1.43 to 1.44 Å and 1 C at 1.51 Å (O–C–C 108 to 109°)", "C16, C18, C24 and C26": "3 C at 1.40 to 1.47 Å", "H1, H2, H3, H4, H5, H6, H7, H8, H9, H10, H11, H12, H13, H14, H15, H16, H17, H18, H19, H20, H21, H22, H23, H24, H25, H26, H27, H28, H29, H30, H31 and H32": "1 C at 1.08 to 1.10 Å", "O1 and O2": "2 C at 1.35 to 1.44 Å (117 to 119° apart)", "N1 and N2": "2 C at 1.33 to 1.34 Å (116 to 117° apart)"}, "lowest_mixture_of_other_formulas": [{"formula": "CH4", "space_group": "I-43m", "share_of_atoms": 0.444, "formation_energy_eV_per_atom": -0.258, "structure_is_from": "the Materials Project"}, {"formula": "C", "share_of_atoms": 0.331}, {"formula": "NH3·H2O", "space_group": "Pbca", "share_of_atoms": 0.226, "formation_energy_eV_per_atom": -0.675}], "energy_above_that_mixture_meV_per_atom": 152}, "structure": {"cell": {"a": 6.195, "b": 9.461, "c": 10.017, "alpha": 67.52, "beta": 86.14, "gamma": 83.86}, "sites": [["C", "1a", 0, 0, 0], ["C", "1a", -0.0468, 0.9475, 0.5575], ["C", "1a", 0.0287, 0.6672, 0.4465], ["C", "1a", 0.173, 0.6838, 0.9741], ["C", "1a", 0.1333, 0.8185, 0.3934], ["C", "1a", 0.2201, 0.5691, 0.9194], ["C", "1a", 0.1632, 0.872, 0.5165], ["C", "1a", 0.2852, 0.1541, 0.8764], ["C", "1a", 0.3443, 0.8004, 0.3137], ["C", "1a", 0.4113, 0.1317, 0.642], ["C", "1a", 0.3708, 0.372, 0.2705], ["C", "1a", 0.4787, 0.1525, 0.7763], ["C", "1a", 0.4273, 0.2509, 0.2257], ["C", "1a", 0.5875, 0.301, 0.7404], ["C", "1a", 0.6176, 0.9607, 0.1733], ["C", "1a", 0.645, 0.2192, 0.1899], ["C", "1a", 0.7027, 0.8497, 0.1199], ["C", "1a", 0.7223, 0.0963, 0.1375], ["C", "1a", 0.7184, 0.4325, 0.2505], ["C", "1a", 0.8012, 0.3045, 0.6553], ["C", "1a", 0.8071, 0.6985, 0.9074], ["C", "1a", 0.792, 0.3146, 0.2049], ["C", "1a", 0.8716, 0.5853, 0.8534], ["C", "1a", 0.8911, 0.867, 0.0326], ["C", "1a", 0.9118, 0.1125, 0.0502], ["C", "1a", 0.9599, 0.7503, 0.9707], ["H", "1a", -0.0126, 0.219, 0.017], ["H", "1a", -0.0282, 0.9741, 0.6527], ["H", "1a", 0.0028, 0.6325, 0.3569], ["H", "1a", 0.0275, 0.9068, 0.3142], ["H", "1a", 0.1322, 0.5759, 0.5242], ["H", "1a", 0.1691, 0.2526, 0.8233], ["H", "1a", 0.2992, 0.7182, 0.0219], ["H", "1a", 0.2021, 0.3967, 0.2984], ["H", "1a", 0.2255, 0.7735, 0.6104], ["H", "1a", 0.3375, 0.0239, 0.6716], ["H", "1a", 0.2922, 0.2253, 0.5826], ["H", "1a", 0.2866, 0.9542, 0.4837], ["H", "1a", 0.312, 0.7663, 0.2247], ["H", "1a", 0.3364, 0.1637, 0.9751], ["H", "1a", 0.3842, 0.5135, 0.925], ["H", "1a", 0.3036, 0.1821, 0.2186], ["H", "1a", 0.4611, 0.712, 0.3837], ["H", "1a", 0.4744, 0.3993, 0.6806], ["H", "1a", 0.5498, 0.1305, 0.5691], ["H", "1a", 0.5953, 0.0561, 0.835], ["H", "1a", 0.6171, 0.3127, 0.8423], ["H", "1a", 0.6227, 0.7454, 0.1477], ["H", "1a", 0.6404, 0.749, 0.8975], ["H", "1a", 0.7546, 0.5457, 0.8023], ["H", "1a", 0.7755, 0.3166, 0.5446], ["H", "1a", 0.8906, 0.3997, 0.6503], ["H", "1a", 0.9045, 0.1983, 0.7061], ["H", "1a", 0.833, 0.5065, 0.2615], ["H", "1a", 0.8196, 0.874, 0.5813], ["H", "1a", 0.8712, 0.6761, 0.4999], ["H", "1a", 0.9038, 0.055, 0.4687], ["H", "1a", 0.9637, 0.2973, 0.1818], ["O", "1a", 0.1826, 0.0142, 0.915], ["O", "1a", 0.4359, 0.9452, 0.2585], ["N", "1a", 0.0741, 0.5189, 0.8595], ["N", "1a", 0.5108, 0.4637, 0.2831]], "relaxed_in": "r²SCAN+rVV10", "before_relaxation": {"source": "a measured one from the Crystallography Open Database", "space_group": "P1", "cell": {"a": 6.404, "b": 9.396, "c": 10.588, "alpha": 65.76, "beta": 86.26, "gamma": 84.67}, "sites": [["C", "1a", 0, 0, 0], ["C", "1a", 0.0039, 0.9033, 0.5645], ["C", "1a", 0.0626, 0.6675, 0.4402], ["C", "1a", 0.1573, 0.6885, 0.971], ["C", "1a", 0.1741, 0.8182, 0.389], ["C", "1a", 0.1979, 0.5718, 0.9214], ["C", "1a", 0.2276, 0.8591, 0.508], ["C", "1a", 0.284, 0.1555, 0.8724], ["C", "1a", 0.3681, 0.8014, 0.3081], ["C", "1a", 0.3984, 0.1473, 0.6447], ["C", "1a", 0.4398, 0.384, 0.2493], ["C", "1a", 0.4638, 0.1519, 0.773], ["C", "1a", 0.4856, 0.2653, 0.2043], ["C", "1a", 0.5898, 0.294, 0.7465], ["C", "1a", 0.641, 0.9581, 0.1737], ["C", "1a", 0.6907, 0.2127, 0.1915], ["C", "1a", 0.7163, 0.8486, 0.1174], ["C", "1a", 0.7542, 0.0946, 0.1375], ["C", "1a", 0.7812, 0.4014, 0.2753], ["C", "1a", 0.7906, 0.2988, 0.6614], ["C", "1a", 0.7962, 0.6874, 0.9288], ["C", "1a", 0.8415, 0.2819, 0.2319], ["C", "1a", 0.8567, 0.5733, 0.8808], ["C", "1a", 0.8902, 0.8693, 0.0326], ["C", "1a", 0.9332, 0.1106, 0.0493], ["C", "1a", 0.9511, 0.7483, 0.9741], ["H", "1a", 0.0096, 0.2009, 0.0233], ["H", "1a", 0.0221, 0.9188, 0.6491], ["H", "1a", 0.0462, 0.6387, 0.3626], ["H", "1a", 0.079, 0.9053, 0.3257], ["H", "1a", 0.1458, 0.5836, 0.5115], ["H", "1a", 0.1884, 0.2502, 0.828], ["H", "1a", 0.2677, 0.7261, 0.0019], ["H", "1a", 0.2966, 0.4189, 0.254], ["H", "1a", 0.3016, 0.7687, 0.5812], ["H", "1a", 0.3124, 0.0586, 0.6674], ["H", "1a", 0.3163, 0.2448, 0.5912], ["H", "1a", 0.3168, 0.9489, 0.4746], ["H", "1a", 0.3308, 0.7775, 0.2299], ["H", "1a", 0.3388, 0.1582, 0.9566], ["H", "1a", 0.3391, 0.5313, 0.9193], ["H", "1a", 0.3749, 0.2198, 0.182], ["H", "1a", 0.4636, 0.7142, 0.3683], ["H", "1a", 0.5002, 0.3909, 0.6979], ["H", "1a", 0.5227, 0.1355, 0.5899], ["H", "1a", 0.5568, 0.0552, 0.8215], ["H", "1a", 0.6249, 0.2923, 0.8368], ["H", "1a", 0.6425, 0.7578, 0.1397], ["H", "1a", 0.653, 0.7233, 0.9309], ["H", "1a", 0.7501, 0.5344, 0.8479], ["H", "1a", 0.7567, 0.3121, 0.5681], ["H", "1a", 0.8681, 0.3867, 0.6552], ["H", "1a", 0.8771, 0.2007, 0.7059], ["H", "1a", 0.8884, 0.4492, 0.2984], ["H", "1a", 0.9119, 0.8183, 0.585], ["H", "1a", 0.9241, 0.6832, 0.4796], ["H", "1a", 0.9407, 0, 0.4939], ["H", "1a", 0.9855, 0.2477, 0.2299], ["O", "1a", 0.173, 0.0177, 0.9087], ["O", "1a", 0.4702, 0.9449, 0.2564], ["N", "1a", 0.0514, 0.5138, 0.8769], ["N", "1a", 0.5827, 0.4529, 0.2865]]}}, "measured": ["Measured at 173 K: a = 6.404 Å, b = 9.396 Å, c = 10.588 Å, α = 65.76°, β = 86.26° and γ = 84.67° (Chem.Commun., 2013; COD 7109256). The relaxed volume is 6.8% smaller. In the measured cell, the relaxed fractional coordinates put the farthest atom 0.66 Å from its measured place."], "notes_on_the_results": {"notes": ["DFT reaches this structure both by itself and after a learned potential has taken the relaxation's first steps. No distortion of lower symmetry was looked for, except any that an order of spins or orbitals brings, so the crystal may be unstable against one.", "The crystal's relaxation moved far from the starting structure.", "Its volume ends 7% smaller than in the measured structure from which it began. The calculation leaves out thermal and zero-point expansion.", "The strongest bonds, judged by their lengths, form separate C₂₆H₃₂O₂N₂ groups, and the shortest contact between those is H–H at 2.17 Å. Between atoms other than H it is C–N at 3.36 Å.", "No moments survive from a start with parallel spins.", "The band gap is direct, at the zone-boundary point k = (0, 0.5, 0.5). The valence bands are as high at the zone-boundary point k = (0.5, 0.5, 0.5), to within 0.01 eV. The conduction bands are as low at the zone-boundary point k = (0, 0.5, 0), to within 0.01 eV. Here k is in the reciprocal axes of the conventional cell."]}, "run_times": {"relaxation_and_ground_state": ["The learned potential PET-MAD, first guess at the structure, which DFT may not use (62 atoms): 69 s on 4 vCPUs (AMD EPYC).", "r²SCAN+rVV10 single point, 2 runs (62 atoms, spin-polarised): 22 s (18 k-points) and 27 s (24 k-points) on 16 vCPUs (AMD EPYC).", "r²SCAN+rVV10 relaxation, 4 runs (62 atoms): from 18 s (24 k-points, 2 steps) to 58 s (18 k-points, 15 steps) on 16 vCPUs (AMD EPYC), summing to 2.5 min.", "r²SCAN+rVV10 single point with band energies, 2 runs (62 atoms, 24 k-points): 26 s (bands at 37 k-points) and 32 s (bands at 54 k-points) on 16 vCPUs (AMD EPYC).", "Together these used 72 vCPU-minutes."]}}